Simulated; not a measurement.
{"formula": "V6W5Mn", "space_group": "Immm", "property": "magnetic ground state among collinear orders", "method": {"name": "r²SCAN", "program": "dft", "known_error": "On metals of V to Ni other than oxides and halides in our tests, it told rightly whether a magnet has a net moment or is an antiferromagnet in 82 of 96, made strong magnets' net moments 14% too large on average, and gave moments to 13 of 22 that have no magnetic order. Its competing phases and elements may have used any of our builds. Put on one zero, their energies agreed within 0.13 meV per atom in nine of ten, but about one magnetic run in fifty ended in another state."}, "notes": ["The moments are spins alone, and a site's is that within a sphere whose radius is about 0.4 of its atom's shortest bond.", "A label such as V1 counts that element's sites, in the structure's order.", "The values with spin–orbit coupling rest on a further run, with no atom moved and the spins started along c. All the others leave it out.", "Plain r²SCAN's moments in the antiferromagnetic metals that we tested were about right where the measured ones are large, but 1 to 2 μB too high where those are about 2 μB or less. Plain r²SCAN also gives moments, small or large, to many metals that have no magnetic order."], "caution": "Some of these results are doubtful; see the notes after them.", "values": {"magnetic_order": "antiferromagnetic", "kind_of_order_is_decided_in_this_method": true, "net_moment_μB_per_formula_unit": 0.0, "site_moments_μB": {"V1": [0.69, -0.69], "V2": [0.32, -0.32], "W1": [0.18, -0.18], "W2": [0.07, -0.07], "W3": [0.13, -0.13], "Mn": [2.63, -2.63]}, "with_spin_orbit": {"sizes_of_spin_moments_μB": {"V": {"from": 0.32, "to": 0.69}, "W": 0.11, "Mn": 2.63}}, "without_it_on_the_same_k_points": {"sizes_of_spin_moments_μB": {"V": {"from": 0.32, "to": 0.69}, "W": 0.12, "Mn": 2.64}}, "list_of_orders": [{"order": "the ground state's order (spins opposed in none of the Mn–Mn pairs at 4.30 Å and 2/3 at 7.47 Å)", "energy_meV_per_magnetic_atom": -29}, {"order": "parallel spins on Mn with V1 and V2 opposed", "energy_meV_per_magnetic_atom": 0}, {"order": "spins opposed in all of the Mn–Mn pairs at 4.30 Å and 2/3 at 7.47 Å", "energy_meV_per_magnetic_atom": 2.8}, {"order": "spins opposed in all of the Mn–Mn pairs at 4.30 Å and 1/3 at 7.47 Å", "energy_meV_per_magnetic_atom": 16.5}]}, "structure": {"cell": {"a": 4.298, "b": 6.092, "c": 13.009}, "sites": [["V", "4g", 0, 0.25, 0], ["V", "8l", 0, 0.2504, 0.3334], ["W", "2b", 0, 0.5, 0.5], ["W", "4i", 0, 0, 0.1671], ["W", "4j", 0.5, 0, 0.3356], ["Mn", "2c", 0.5, 0.5, 0]], "relaxed_in": "r²SCAN", "starting_structure": "a calculated one from the Alexandria database"}, "ground_state": {"method": "r²SCAN", "program": "dft", "energy_above_hull_meV_per_atom": 37}, "notes_on_the_results": {"notes": ["By their coarse meshes of k-points, the list's energies can be several meV off.", "Spins are opposed in all of the Mn–V1 pairs at 2.63 Å and in none of the V1–V1 pairs at 3.05 Å. The spins form alternating (100) layers, 2.1 Å apart.", "This is the lowest state found from 41 collinear starts. The list's distances and energies, per magnetic atom, are from rougher runs with fewer k-points, on the structure relaxed from parallel spins. With the two compared states relaxed and with the full k-points, this state lies 31 meV per magnetic atom below the state whose large Mn spins are parallel. The list leaves out the state without moments, which lies at +39. The atoms that count as magnetic here are 1/3 of the V and all of the Mn."]}}